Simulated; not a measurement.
{"formula": "Sr2ZnRhO5", "space_group": "Cmc2_1", "property": "electric field gradients and quadrupole couplings", "method": {"name": "r²SCAN", "program": "dft", "known_error": "In our tests on 74 crystals, none a known magnet or with a U, 83 quadrupole couplings lay typically 10% from the measured ones, but small ones can be far off, and in four salts with nearly degenerate d orbitals Fe's Mössbauer splittings were mostly 1.6 to 3 times too large."}, "notes": ["The gradients are for atoms at rest. Vzz is the tensor's principal value of largest size. A coupling is the size of eQVzz/h, for the isotope's tabulated quadrupole moment Q (Stone, IAEA, INDC(NDS)-0833, 2021). A site's number counts its element's sites in the structure's order.", "The gradients are those of the magnetic state, whose order, uneven filling of the orbitals or slight distortion can give a site a gradient or an asymmetry that the structure's symmetry forbids. Where it makes a site's atoms differ, the largest is given. An NQR line leaves out the hyperfine field of that order, which would split it.", "The remaining notes are on the crystal's structure and ground state.", "r²SCAN can choose the wrong magnetic order, or give one to a crystal that really has none."], "caution": "Some of these results are doubtful; see the notes after them.", "values": {"sites": {"Sr1": {"Vzz_1e21_V_per_m2": -11.8, "asymmetry": 0.55, "isotope": "87Sr", "quadrupole_coupling_size_MHz": 87.1, "highest_NQR_line_MHz": 14.2}, "Sr2": {"Vzz_1e21_V_per_m2": -5.37, "asymmetry": 0.14, "isotope": "87Sr", "quadrupole_coupling_size_MHz": 39.6, "highest_NQR_line_MHz": 6.59}, "Zn": {"Vzz_1e21_V_per_m2": 15.0, "asymmetry": 0.13, "Vzz_axis": "at 88° to its shortest bond (to O)", "isotope": "67Zn", "quadrupole_coupling_size_MHz": 44.2, "highest_NQR_line_MHz": 13.2}, "Rh": {"Vzz_1e21_V_per_m2": 8.63, "asymmetry": 0.99}, "O1": {"Vzz_1e21_V_per_m2": 5.51, "asymmetry": 0.95, "isotope": "17O", "quadrupole_coupling_size_MHz": 3.41, "highest_NQR_line_MHz": 0.909}, "O2": {"Vzz_1e21_V_per_m2": -8.72, "asymmetry": 0.94, "isotope": "17O", "quadrupole_coupling_size_MHz": 5.4, "highest_NQR_line_MHz": 1.44}, "O3": {"Vzz_1e21_V_per_m2": 6.95, "asymmetry": 0.8, "isotope": "17O", "quadrupole_coupling_size_MHz": 4.3, "highest_NQR_line_MHz": 1.18}, "O4": {"Vzz_1e21_V_per_m2": 10.5, "asymmetry": 0.59, "isotope": "17O", "quadrupole_coupling_size_MHz": 6.51, "highest_NQR_line_MHz": 1.84}, "O5": {"Vzz_1e21_V_per_m2": 6.5, "asymmetry": 0.18, "isotope": "17O", "quadrupole_coupling_size_MHz": 4.02, "highest_NQR_line_MHz": 1.2}}}, "structure": {"cell": {"a": 3.284, "b": 14.169, "c": 10.078}, "sites": [["Sr", "4a", 0, 0.1096, 0], ["Sr", "4a", 0, 0.1296, 0.3883], ["Zn", "4a", 0, 0.4575, 0.2273], ["Rh", "4a", 0, 0.2156, 0.6728], ["O", "4a", 0, 0.0712, 0.6399], ["O", "4a", 0, 0.2804, 0.0493], ["O", "4a", 0, 0.2997, 0.2965], ["O", "4a", 0, 0.3548, 0.6886], ["O", "4a", 0, 0.499, 0.4036]], "relaxed_in": "r²SCAN", "starting_structure": "a calculated one from the Alexandria database"}, "ground_state": {"method": "r²SCAN", "program": "dft", "energy_above_hull_meV_per_atom": 57, "magnetic_order": "ferromagnetic", "kind_of_order_is_decided_in_this_method": false}, "notes_on_the_results": {"notes": ["Among the atoms of Zn, Vzz lies along 2 different directions.", "Where the asymmetry is near 1, Vzz's sign and axis say little.", "The remaining notes are on the crystal's structure and ground state.", "The magnetic order is undecided, since the lowest states are too close to rank with confidence.", "The gap depends on the order: in r²SCAN and on the same k-points, another state, with opposed spins and no net moment, has a gap that is 0.06 eV wider.", "A distortion to a lower symmetry strains the crystal by up to 0.5% and shifts atoms by up to 0.03 Å, which is averaged out in the structure that is given.", "Without a U, the gap in r²SCAN of a compound with moments on an open d shell can be several times too narrow.", "The ground state leaves out spin–orbit coupling, which is strong on Rh, and can change or remove the moments, and with them the order and any gap."]}, "run_times": {"this_property": ["r²SCAN single point with electric field gradients (72 atoms, 80 k-points, spin-polarised): 21 min on 16 vCPUs (AMD EPYC)."]}}